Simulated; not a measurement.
{"formula": "Mg4CdS5", "space_group": "I-4m2", "property": "quasiparticle band gap", "method": {"name": "G₀W₀ from r²SCAN, without phonons or spin–orbit coupling, but for the values that name the coupling", "program": "dft", "known_error": "In our tests on 44 semiconductors without heavy atoms, none an oxide, G₀W₀ from r²SCAN missed the measured band gap by 0.15 eV on average, and was more often too wide."}, "notes": ["For the gap with spin–orbit coupling, each band edge is moved as the coupling moves it in r²SCAN.", "Excitons absorb light below this gap: by some tens of meV in a covalent semiconductor, by up to several tenths of an eV in an oxide, and by 1 to 4 eV where molecular ions or separate groups, such as NO₂⁻ or VO₄³⁻, hold them.", "The DFT code gives the quasiparticle levels, and our own scripts extrapolate them in plane waves and k-points and interpolate them onto a denser mesh of k-points.", "Coordinates of k are in the reciprocal axes of the conventional cell."], "caution": "Some of these results are doubtful; see the notes after them.", "structure": {"cell": {"a": 4.037, "c": 28.479}, "sites": [["Mg", "4e", 0, 0, 0.2009], ["Mg", "4e", 0, 0, 0.3974], ["Cd", "2a", 0, 0, 0], ["S", "2c", 0, 0.5, 0.25], ["S", "4f", 0, 0.5, 0.054], ["S", "4f", 0, 0.5, 0.6518]], "relaxed_in": "r²SCAN", "starting_structure": "a calculated one, made by putting other elements into a structure from the Materials Project or the Crystallography Open Database and relaxing it with the learned potential PET-OMat"}, "values": {"band_gap_eV": 4.44, "gap_type": "direct, or nearly so", "valence_top_at": "Γ", "conduction_bottom_at": "Γ", "least_direct_gap_eV": 4.44, "numerical_error_eV": 0.06, "quasiparticle_weight_at_valence_top": 0.78, "quasiparticle_weight_at_conduction_bottom": 0.82, "gap_between_the_same_states_in_r²SCAN_eV": 3.25, "gap_between_the_same_states_with_bare_exchange_eV": 9.7, "band_gap_with_spin_orbit_eV": 4.42, "least_direct_gap_with_spin_orbit_eV": 4.42}, "ground_state": {"method": "r²SCAN", "program": "dft", "energy_above_hull_meV_per_atom": 27, "band_gap_eV": 3.25, "magnetic_order": "none"}, "notes_on_the_results": {"notes": ["Other k-points, in another valley or along a flat band, lie so near an edge in energy that whether the gap is direct is too close to tell. Taken at face value, the valence band is 0.03 eV lower at a point near k = (0.14, 0, 1) than at Γ.", "On 49 k-points, with the screening and the empty bands cut off at 100 eV, G₀W₀'s gap is an unconverged 4.27 eV. Extrapolating the mesh, from 25 and 49 points, changes that by −0.01 eV. Extrapolating the basis, by runs with harder PAW files and cutoffs of up to 260 eV on a coarser mesh, and by a remainder that is fitted to higher cutoffs in small cells, changes it by +0.18 eV. The numerical error is about ±0.06 eV, mostly from the basis.", "Spin–orbit coupling changes r²SCAN's gap by under 0.02 eV.", "The remaining notes are on the crystal's structure and ground state.", "Another structure of this formula, one from Alexandria in space group P3m1, lies 6 meV per atom below the crystal."]}, "run_times": {"this_property": ["G₀W₀@r²SCAN quasiparticle energies with their ground state, 4 runs (10 atoms): from 16 s (2×2×2 k-mesh, 572 bands, 100 eV screening cutoff) to 58 s (25 k-points, 572 bands, 100 eV screening cutoff) on 4 vCPUs (AMD EPYC), summing to 2.5 min.", "G₀W₀@r²SCAN quasiparticle energies with their ground state, 2 runs (10 atoms): 42 s (49 k-points, 572 bands, 100 eV screening cutoff) and 59 s (2×2×2 k-mesh, 2,254 bands, 260 eV screening cutoff) on 16 vCPUs (AMD EPYC).", "r²SCAN single point with band energies (10 atoms, 49 k-points, bands at 9 k-points): 6 s on 4 vCPUs (AMD EPYC).", "r²SCAN+SOC single point with band energies (10 atoms, 49 k-points, with a search for the band edges over many further k-points): 15 s on 16 vCPUs (AMD EPYC).", "Together these used 41 vCPU-minutes."]}}